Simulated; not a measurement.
{"formula": "BaSr4Ti5O15", "space_group": "P4/mmm", "property": "orbital make-up of the electronic states", "method": {"name": "r²SCAN, with Löwdin's projections of the states", "program": "our DFT code", "known_error": "In our tests on 61 crystals, our DFT code and VASP agreed within 0.05 eV on a centre and 1 point on a share nine times in ten, but another choice of orbitals often changes a share by 10 to 60% of itself, and typically moves a centre by 0.1 eV, or by 0.3 for an early metal's d and 0.7 for a metal's p."}, "notes": ["Our DFT code projects the states on free atoms' orbitals, made orthogonal by Löwdin's method, and our own script averages over energy, so counts and shares are approximate.", "A shell's centre is the mean energy of the middle 80% of its filled states, over all its element's atoms, and its marks are the means around their 10% and 90% points. Its count includes its share of the bonds, so a formally empty shell has one too.", "What a shell has below the lowest energy that is counted, as in the 2s bands of N, O and F, is left out, so its count can be short.", "Energies are from the valence-band top, and states are counted down to −12 eV, or −17 for Ba 5p. A shell may have gaps between its marks, so its centre is a mean and needn't be a level. Weight in a distant band can pull a mark far out, and the centre too.", "The shares of the highest filled and the lowest empty state are means over any states that are degenerate with them. Those within 0.3 eV can differ, since a flatter band nearby can outweigh that state.", "The rest of the states lies in shells that aren't named, such as most elements' outer s, or in no orbital, as between the atoms. Most metals' empty p shells aren't projected on, so their neighbours' counts and shares take in part of that weight.", "The empty d shells of Ba and Sr are projected on for the shares, and not for the counts.", "The d shells of Ba and Sr are wide enough to take in part of the neighbours' states, so their weight in the filled states can be too high.", "These states are calculated without spin–orbit coupling, which would split Ba 5p.", "The remaining notes are on the crystal's structure and ground state.", "The gap in r²SCAN is typically 20 to 30% too narrow, by our tests."], "values": {"filled_shells": {"Ba 5p": {"electrons_per_atom": 5.9, "centre_eV": -10.13, "lower_mark_eV": -10.4, "upper_mark_eV": -8.0}, "Ti 3d": {"electrons_per_atom": 2.0, "centre_eV": -3.32, "lower_mark_eV": -4.3, "upper_mark_eV": -1.7}, "O 2p": {"electrons_per_atom": 5.1, "centre_eV": -2.25, "lower_mark_eV": -4.1, "upper_mark_eV": -0.6}}, "shares_within_0.3_eV_of_the_valence_band_top_percent": {"O 2p": 97, "Sr 4d": 1, "the rest": 1}, "shares_within_0.3_eV_of_the_conduction_band_bottom_percent": {"Ti 3d": 94, "O 2p": 3, "Sr 4d": 2, "Ba 5d": 1}, "shares_of_the_highest_filled_state_percent": {"O 2p": 99, "the rest": 1}, "shares_of_the_lowest_empty_state_percent": {"Ti 3d": 96, "Sr 4d": 2, "Ba 5d": 2}}, "structure": {"cell": {"a": 3.925, "c": 19.623}, "sites": [["Ba", "1a", 0, 0, 0], ["Sr", "2g", 0, 0, 0.2023], ["Sr", "2g", 0, 0, 0.4007], ["Ti", "1d", 0.5, 0.5, 0.5], ["Ti", "2h", 0.5, 0.5, 0.1033], ["Ti", "2h", 0.5, 0.5, 0.3015], ["O", "1c", 0.5, 0.5, 0], ["O", "2e", 0, 0.5, 0.5], ["O", "2h", 0.5, 0.5, 0.2022], ["O", "2h", 0.5, 0.5, 0.4007], ["O", "4i", 0, 0.5, 0.1046], ["O", "4i", 0, 0.5, 0.3015]], "relaxed_in": "r²SCAN", "starting_structure": "a calculated one from the Materials Project"}, "ground_state": {"method": "r²SCAN", "program": "our DFT code", "energy_above_hull_meV_per_atom": 3, "magnetic_order": "none"}, "notes_on_the_results": {"notes": ["The highest energy at which Ba 5p holds most of the states is −9.81 eV, and the next band begins 5.15 eV above that."]}, "run_times": {"this_property": ["Our DFT code, r²SCAN single point with density of states, 2 runs (25 atoms, 147 k-points, 588-point k-mesh for the density of states): 24 to 29 s each on 16 vCPUs (AMD EPYC).", "Of these, the runs added for the analysis of the shells (methods run: r²SCAN) used 6.4 vCPU-minutes.", "Of these, the runs added for the analysis of the band edges (methods run: r²SCAN) used 7.7 vCPU-minutes.", "A calculation may also rest on runs that weren't added for it."]}}